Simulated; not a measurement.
{"formula": "MnWO4", "space_group": "P2/c", "property": "how the gap and the moments change with volume and pressure", "method": {"name": "a calculation under pressure, starting from the crystal as relaxed in PBEsol", "program": "our DFT code", "run_in": "PBEsol", "as_run": ["Our DFT code calculated the response to pressure, in PBEsol."], "in_general": "The crystal is held at 2% less and more volume, or 1% if its gap is narrow, with its shape and atoms relaxed, in the ground state's own method and magnetic order. The gap is that method's own, and not a hybrid's. No slope counts where the two sides differ widely, as when another band edge or spin state takes over. Our DFT code or VASP gives each cell's forces, stress, moments and levels. Our DFT code relaxes the atoms, and our own scripts do so for VASP, whose stress they correct for its cutoff. They also choose the cells and take differences."}, "structure": {"cell": {"a": 4.706, "b": 5.696, "c": 4.963, "beta": 91.07}, "sites": [["Mn", "2e", 0, 0.1745, 0.25], ["W", "2f", 0.5, 0.6773, 0.25], ["O", "4g", 0.2412, 0.1241, 0.5991], ["O", "4g", 0.283, 0.3929, 0.0636]], "relaxed_in": "PBEsol", "starting_structure": "a measured one from the Crystallography Open Database"}, "values": {"gap's_slope_with_the_logarithm_of_the_volume_in_eV": 4.46, "gap's_slope_with_pressure_in_meV_per_GPa": -33.7, "least_direct_gap's_slope_with_the_logarithm_of_the_volume_in_eV": 5.35, "growth_of_the_moments_for_1%_more_volume_in_%": 0.39, "bulk_modulus_under_hydrostatic_pressure_in_GPa": 132}, "notes_on_the_results": {"notes": ["Our DFT code calculated the response to pressure, in PBEsol.", "Under pressure: with 2% less and more volume (steps of 0.02 in ln V), and the shape and atoms relaxed, in the same magnetic order, the pressure changes by +2.79 and −2.51 GPa, which is a bulk modulus of 132 GPa. Each 1% of volume changes a by 0.39%, b by 0.43% and c by 0.19%.", "The PBEsol gap changes by −88 meV when squeezed and by +91 meV when stretched, so dE/d ln V is 4.46 eV and dE/dP is −33.7 meV per GPa.", "The least direct gap changes by −115 meV when squeezed and by +99 meV when stretched, so its dE/d ln V is 5.35 eV and its dE/dP is −40.4 meV per GPa.", "The integral of the spin density's size, which is 0.77 μB per atom, changes by −0.83% when squeezed and by +0.74% when stretched, so d ln m/d ln V is 0.39."]}, "run_times": {"this_calculation": ["Our DFT code, PBEsol relaxation in a fixed cell, 7 runs (24 atoms, 144 k-points, spin-polarised): from 40 s (2 steps) to 4.8 min (6 steps) on 16 vCPUs, summing to 13 min.", "Our DFT code, PBEsol single point with band energies, 3 runs (24 atoms, 144 k-points, bands at 46 k-points, spin-polarised): 25 to 47 s each on 16 vCPUs, summing to 99 s.", "Together these used 4.0 vCPU-hours."]}}